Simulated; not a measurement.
{"formula": "Y6Au2S", "space_group": "P2_1/c", "property": "electric field gradients and quadrupole couplings", "method": {"name": "r²SCAN", "program": "dft", "known_error": "These runs use the DFT code's usual PAW data, as the ground state did."}, "notes": ["The gradients are for atoms at rest. Vzz is the tensor's principal value of largest size. A coupling is the size of eQVzz/h, for the isotope's tabulated quadrupole moment Q (Stone, IAEA, INDC(NDS)-0833, 2021). A site's number counts its element's sites in the structure's order.", "Spin–orbit coupling is left out, which can move the gradients at and beside Au. In our tests it moved some heavy elements' by next to nothing, and Bi's in Bi₂Se₃ by over half.", "The gradients are those of the magnetic state, whose order, uneven filling of the orbitals or slight distortion can give a site a gradient or an asymmetry that the structure's symmetry forbids. Where it makes a site's atoms differ, the largest is given. An NQR line leaves out the hyperfine field of that order, which would split it."], "caution": "Some of these results are doubtful; see the notes after them.", "structure": {"cell": {"a": 6.599, "b": 7.321, "c": 11.856, "beta": 121.17}, "sites": [["Y", "4e", 0.1096, 0.0353, 0.2546], ["Y", "4e", 0.2386, 0.6732, 0.0656], ["Y", "4e", 0.396, 0.1934, 0.0657], ["Au", "4e", 0.3202, 0.1087, 0.762], ["S", "2a", 0, 0, 0]], "relaxed_in": "r²SCAN", "starting_structure": "a calculated one from the Alexandria database"}, "values": {"sites": {"Y1": {"Vzz_1e21_V_per_m2": 4.23, "asymmetry": 0.73}, "Y2": {"Vzz_1e21_V_per_m2": 3.76, "asymmetry": 0.33}, "Y3": {"Vzz_1e21_V_per_m2": 1.07, "asymmetry": 0.97}, "Au": {"Vzz_1e21_V_per_m2": 24.3, "asymmetry": 0.73, "Vzz_axis": "at 44° to its shortest bond (to Y)", "isotope": "197Au", "quadrupole_coupling_size_MHz": 322, "highest_NQR_line_MHz": 174}, "S": {"Vzz_1e21_V_per_m2": 0.89, "asymmetry": 0.99, "isotope": "33S", "quadrupole_coupling_size_MHz": 1.49, "highest_NQR_line_MHz": 0.857}}}, "ground_state": {"method": "r²SCAN", "program": "dft", "energy_above_hull_meV_per_atom": 27, "magnetic_order": "ferromagnetic", "kind_of_order_is_decided_in_this_method": false}, "notes_on_the_results": {"notes": ["By Löwdin's projections in the DFT code, Au's d orbitals hold 9.53 electrons, and dxy + dx²−y² − (dxz + dyz)/2 − dz² is +0.01, with z along the axis of Vzz. These counts move charge from anions to cations, so they compare only between sites with like neighbours, and to about 0.03 electron. A positive imbalance makes Vzz more positive, but uneven p orbitals, which aren't counted, often outweigh it.", "The gradient at Au is less sure than the known error says. Those of linear gold(I) were 11 to 38% too small, and those of square-planar gold(III) up to 1.9 mm/s off, most of all where the measured one is near zero.", "At Y1, Y2, Y3 and S, a coarser mesh of k-points may change the gradient by up to a quarter, or by 0.04 × 10²¹ V/m² where it is small.", "Where the asymmetry is near 1, Vzz's sign and axis say little.", "The remaining notes are on the crystal's structure and ground state.", "DFT often gives a metal weak moments that the real one lacks, so this one's may not be real."]}, "run_times": {"this_property": ["r²SCAN single point with electric field gradients (18 atoms, 400 k-points, spin-polarised): 12 min on 16 vCPUs (Intel Xeon).", "r²SCAN single point with electric field gradients on a coarser k-mesh as a check (18 atoms, 200 k-points, spin-polarised): 3.4 min on 16 vCPUs (Intel Xeon).", "r²SCAN single point (18 atoms, 200 k-points, spin-polarised): 1.9 min on 16 vCPUs (AMD EPYC).", "Together these used 4.7 vCPU-hours."]}}